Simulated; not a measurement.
{"formula": "Sc4PN2", "space_group": "Cmcm", "property": "a calculation that gave no result", "of": {"calculation": "the spins' linear response", "settings": {"transition": "Curie", "functional": "r2SCAN"}}, "method": {"name": "the spins' linear response, for the crystal as relaxed in r²SCAN", "program": "dft"}, "caution": "The crystal's structure or ground state is in some doubt; see the notes after the results.", "structure": {"cell": {"a": 3.379, "b": 10.831, "c": 11.114}, "sites": [["Sc", "4a", 0, 0, 0], ["Sc", "4c", 0, 0.4292, 0.25], ["Sc", "8f", 0, 0.264, 0.6083], ["P", "4c", 0, 0.1082, 0.25], ["N", "8f", 0, 0.3638, 0.0601]], "relaxed_in": "r²SCAN", "starting_structure": "a calculated one from the Alexandria database"}, "ground_state": {"method": "r²SCAN", "program": "dft", "energy_above_hull_meV_per_atom": 78, "magnetic_order": "ferromagnetic", "kind_of_order_is_decided_in_this_method": false}, "notes_on_the_results": {"notes": ["The calculation in r²SCAN gave no ordering temperature. The response couldn't be completed, as happens where a moment dies on the finer mesh or the state is unstable, so there are no values.", "The remaining notes are on the crystal's structure and ground state.", "The magnetic order is undecided, since a rougher run with opposed spins, which are slight within the atomic spheres, ended near or below parallel spins and wasn't followed up. DFT often gives a metal weak moments that the real one lacks, so this one's may not be real."]}, "run_times": {"this_calculation": ["r²SCAN single point (14 atoms, 80 k-points, spin-polarised, light settings): 24 s on 4 vCPUs (Intel Xeon).", "r²SCAN single point with exchange couplings, stopped by an error (14 atoms, 625 k-points, spin-polarised): 2.0 min on 16 vCPUs (Intel Xeon).", "Together these used 34 vCPU-minutes."]}}